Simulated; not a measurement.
{"formula": "Ti3Ta2NbC6", "space_group": "C2/m", "property": "relaxed structure and formation energy", "method": {"name": "r²SCAN", "program": "dft", "known_error": "On alloys and other crystals with few anions or none in our tests, it missed measured formation enthalpies by 0.05 eV per atom and volumes by 1.5% on average. Its competing phases and elements may have used any of our builds. Put on one zero, their energies agreed within 0.13 meV per atom in nine of ten, but about one magnetic run in fifty ended in another state."}, "notes": ["A learned potential took the relaxation's first steps, and DFT finished it. No distortion of lower symmetry was looked for, except any that an order of spins or orbitals brings, so the crystal may be unstable against one.", "The values with spin–orbit coupling rest on a further run, with no atom moved. All the others leave it out.", "The hull is built from a list of measured and predicted phases of these elements, in the same method. Most of those were relaxed by a learned potential and then loosely by DFT, which in a few left the potential's cell as it was.", "In our tests the cohesive energies of 22 transition metals missed by 0.4 eV per atom on average, and a compound carries its elements' errors in proportion.", "The states at the Fermi level are averaged over about 0.1 eV.", "A label such as Ti1 counts that element's sites, in the structure's order.", "Our list of phases has no other structure of this formula, so none was compared."], "structure": {"cell": {"a": 5.399, "b": 9.348, "c": 5.383, "beta": 109.55}, "sites": [["Ti", "2a", 0, 0, 0], ["Ti", "4g", 0, 0.3333, 0], ["Ta", "4h", 0, 0.167, 0.5], ["Nb", "2d", 0, 0.5, 0.5], ["C", "4i", 0.2495, 0, 0.7541], ["C", "8j", 0.2477, 0.1677, 0.2462]], "relaxed_in": "r²SCAN", "before_relaxation": {"source": "a calculated one from the Alexandria database", "space_group": "C2/m", "cell": {"a": 5.412, "b": 9.387, "c": 5.403, "beta": 109.57}, "sites": [["Ti", "2a", 0, 0, 0], ["Ti", "4g", 0, 0.3333, 0], ["Ta", "4h", 0, 0.1669, 0.5], ["Nb", "2d", 0, 0.5, 0.5], ["C", "4i", 0.249, 0, 0.7552], ["C", "8j", 0.2472, 0.1679, 0.2452]]}}, "values": {"formation_energy_eV_per_atom": -0.878, "energy_above_hull_meV_per_atom": 8, "cohesive_energy_eV_per_atom": 7.72, "band_gap_eV": 0.0, "states_at_fermi_level_per_eV_per_atom": 0.29, "unenhanced_sommerfeld_coefficient_mJ_per_K2_per_mol_of_atoms": 0.68, "density_g_per_cm3": 8.7, "volume_Å3_per_atom": 10.67, "magnetic_order": "none", "formation_energy_with_spin_orbit_eV_per_atom": -0.876, "band_gap_with_spin_orbit_eV": 0.0, "states_at_fermi_level_with_spin_orbit_per_eV_per_atom": 0.29, "dimensions_of_bonding": 3, "is_polar": false, "nearest_neighbours_Å": {"Ti–C": 2.18, "Ta–C": 2.21, "Nb–C": 2.22}, "neighbours": {"Ti1": "6 C (2 at 2.18 and 4 at 2.19 Å), 2 Nb at 3.11 Å, 4 Ta at 3.11 Å and 6 Ti at 3.12 Å [TiC₆ octahedron]", "Ti2": "6 C (2 at 2.18, 2 at 2.19 and 2 at 2.20 Å), 4 Ta at 3.11 Å, 2 Nb at 3.11 Å and 6 Ti at 3.12 Å [TiC₆ octahedron]", "Ta": "6 C at 2.21 Å, 6 Ti at 3.11 Å, 3 Nb (1 at 3.11 and 2 at 3.12 Å) and 3 Ta (2 at 3.11 and 1 at 3.12 Å) [TaC₆ octahedron]", "Nb": "6 C at 2.22 Å, 6 Ti at 3.11 Å and 6 Ta (2 at 3.11 and 4 at 3.12 Å) [NbC₆ octahedron]", "C1": "3 Ti (1 at 2.18 and 2 at 2.19 Å), 2 Ta at 2.21 Å and 1 Nb at 2.22 Å", "C2": "3 Ti (1 at 2.18, 1 at 2.19 and 1 at 2.20 Å), 2 Ta at 2.21 Å and 1 Nb at 2.22 Å"}, "lowest_mixture_of_other_formulas": [{"formula": "Ti3Ta2C5", "space_group": "C2/m", "share_of_atoms": 0.417, "formation_energy_eV_per_atom": -0.934, "structure_is_from": "our own calculations"}, {"formula": "TiTaC2", "space_group": "I4_1/amd", "share_of_atoms": 0.333, "formation_energy_eV_per_atom": -0.906, "structure_is_from": "our own calculations"}, {"formula": "TiNb2C3", "space_group": "C2/m", "share_of_atoms": 0.25, "formation_energy_eV_per_atom": -0.78, "structure_is_from": "Alexandria"}], "energy_above_that_mixture_meV_per_atom": 8}, "notes_on_the_results": {"notes": ["Through its 6 C, each Ti shares edges with 6 Ti, 4 Ta and 2 Nb, and corners with 4 Ta and 2 Nb. Through its 6 C, Ta shares edges with 6 Ti, 3 Ta and 3 Nb, and corners with 6 Ti. Through its 6 C, Nb shares edges with 6 Ti and 6 Ta, and corners with 6 Ti.", "The formation energy is relative to ω-Ti (lower in r²SCAN than its usual form), bcc Ta, bcc Nb and graphite.", "No lower state came from starting with parallel spins."]}, "run_times": {"relaxation_and_ground_state": ["The learned potential PET-MAD, first guess at the structure, which DFT may not use (12 atoms): 9 s on 4 vCPUs (AMD EPYC).", "r²SCAN single point, 2 runs (12 atoms): 8 s (294 k-points, light settings) and 17 s (84 k-points, spin-polarised) on 4 vCPUs (AMD EPYC).", "r²SCAN single point, 3 runs (12 atoms): from 9 s (294 k-points, spin-polarised, light settings) to 12 s (9×9×9 k-mesh) on 16 vCPUs (AMD EPYC), summing to 30 s.", "r²SCAN relaxation, 2 runs (12 atoms): 13 s (288 k-points, 5 steps) and 25 s (9×9×9 k-mesh, 4 steps) on 16 vCPUs (AMD EPYC).", "r²SCAN single point with band energies (12 atoms, 360 k-points, bands at 476 k-points): 18 s on 16 vCPUs (AMD EPYC).", "r²SCAN single point with density of states (12 atoms, 135 k-points, 1,080-point k-mesh for the density of states): 11 s on 16 vCPUs (AMD EPYC).", "r²SCAN+SOC single point with density of states (12 atoms, 135 k-points, 1,080-point k-mesh for the density of states): 31 s on 16 vCPUs (AMD EPYC).", "Together these used 36 vCPU-minutes."]}}